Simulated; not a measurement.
{"formula": "TbCo9Si2", "space_group": "I4_1/amd", "property": "relaxed structure and formation energy", "method": {"name": "r²SCAN", "program": "our DFT code", "known_error": "On magnetic metals in our tests, it missed measured formation enthalpies by 0.08 eV per atom and volumes by 2% on average. Its competing phases and elements may have used any of our builds. Put on one zero, their energies agreed within 0.13 meV per atom in nine of ten, but about one magnetic run in fifty ended in another state."}, "notes": ["A learned potential took the relaxation's first steps, and DFT finished it. No distortion of lower symmetry was looked for, except any that an order of spins or orbitals brings, so the crystal may be unstable against one.", "The hull is built from a list of measured and predicted phases of these elements, in the same method. Most of those were relaxed by a learned potential and then loosely by DFT, which in a few left the potential's cell as it was.", "The states at the Fermi level are averaged over about 0.1 eV.", "A label such as Co1 counts that element's sites, in the structure's order.", "The formation energy is relative to hcp Tb (taken without spin, though weak 5d moments would lower that metal by about 20 meV per atom in r²SCAN with 4f frozen), ferromagnetic fcc Co (lower in r²SCAN than its usual form) and diamond Si.", "Our list of phases has no other structure of this formula, so none was compared.", "Tb is calculated as trivalent, with its 4f electrons held in the core, so their moment and levels are left out. Its PAW file is pslibrary's, regenerated with an added f projector that was set by agreement with VASP.", "Holding 4f in the core leaves false steps in formation energy from one lanthanide to the next. The energy above the hull mostly cancels these steps. r²SCAN puts the magnetic metals Cr, Fe and Co too low in energy beside many of their compounds, so one that has been made can seem unstable, most of all where that element is among its competing phases. In our tests, the formation energies of CoSb, Co₂P, Zr₂Co, HfCo₂, FeGe, FeSi and Cr₃Si lay about 0.1 to 0.2 eV per atom above measured ones, but those of Pt's alloys with Cr or Fe (CrPt₃, FePt, FePt₃ and Fe₃Pt) lay about as far below. A frozen 4f shell overstates the lanthanides' contraction.", "r²SCAN can give a metal moments that are too large, or that the real one lacks, and can choose the wrong order."], "values": {"formation_energy_eV_per_atom": -0.225, "energy_above_hull_meV_per_atom": 94, "band_gap_eV": 0.0, "states_at_fermi_level_per_eV_per_atom": 0.72, "unenhanced_sommerfeld_coefficient_mJ_per_K2_per_mol_of_atoms": 1.69, "density_g_per_cm3": 8.45, "volume_Å3_per_atom": 12.21, "magnetic_order_without_4f_moments": "ferromagnetic", "kind_of_order_is_decided_in_this_method": true, "net_moment_without_4f_moments_μB_per_formula_unit": 12.74, "dimensions_of_bonding": 3, "is_polar": false, "nearest_neighbours_Å": {"Co–Co": 2.32, "Co–Si": 2.35, "Tb–Co": 3.04}, "neighbours": {"Tb": "18 Co (8 at 3.04, 8 at 3.07 and 2 at 3.23 Å) and 4 Si at 3.40 Å", "Co1": "4 Si at 2.52 Å, 8 Co at 2.59 Å and 2 Tb at 3.23 Å", "Co2": "8 Co at 2.32 to 2.65 Å, 2 Si at 2.35 and 2.36 Å and 2 Tb at 3.04 and 3.07 Å", "Si": "10 Co (4 at 2.35, 4 at 2.36 and 2 at 2.52 Å) and 2 Tb at 3.40 Å"}, "shortest_distances_of_other_pairs_Å": {"Si–Si": 3.74}, "lowest_mixture_of_other_formulas": [{"formula": "Co", "share_of_atoms": 0.583}, {"formula": "TbCo2Si2", "space_group": "I4/mmm", "share_of_atoms": 0.417, "formation_energy_eV_per_atom": -0.767, "structure_is_from": "the Materials Project"}], "energy_above_that_mixture_meV_per_atom": 94}, "structure": {"origin_choice": 2, "cell": {"a": 9.528, "c": 6.458}, "sites": [["Tb", "4a", 0, 0.75, 0.125], ["Co", "4b", 0, 0.25, 0.375], ["Co", "32i", 0.1217, 0.0418, 0.1904], ["Si", "8d", 0, 0, 0.5]], "relaxed_in": "r²SCAN", "before_relaxation": {"source": "a calculated one from the Materials Project", "space_group": "I4_1/amd", "origin_choice": 2, "cell": {"a": 9.667, "c": 6.261}, "sites": [["Tb", "4a", 0, 0.75, 0.125], ["Co", "4b", 0, 0.25, 0.375], ["Co", "32i", 0.1232, 0.0442, 0.1828], ["Si", "8d", 0, 0, 0.5]]}}, "notes_on_the_results": {"notes": ["The relaxed crystal is itself among the listed phases, one from the Materials Project, and the Materials Project or the COD lists a sample in its space group."]}, "run_times": {"relaxation_and_ground_state": ["The learned potential PET-OMat, first guess at the structure, which DFT may not use (24 atoms): 8 s on 4 vCPUs (AMD EPYC).", "Our DFT code, r²SCAN single point (24 atoms, 32 k-points, spin-polarised): 3 s on one H100 GPU.", "Our DFT code, r²SCAN single point, 9 runs (24 atoms): from 15 s (160 k-points, light settings) to 3.0 min (160 k-points, spin-polarised, light settings) on 4 vCPUs, summing to 15 min.", "Our DFT code, r²SCAN single point (24 atoms, 160 k-points, spin-polarised, light settings): 15 s on 16 vCPUs (AMD EPYC).", "Our DFT code, r²SCAN relaxation (24 atoms, 160 k-points, spin-polarised, 10 steps): 7 s on one H100 GPU.", "Our DFT code, r²SCAN relaxation (24 atoms, 160 k-points, spin-polarised, 5 steps): 10 min on 4 vCPUs (Intel Xeon Platinum 8375C).", "Our DFT code, r²SCAN single point, 2 runs (24 atoms, 160 k-points, spin-polarised, light settings): 4.2 to 6.8 min each on 16 vCPUs (AMD EPYC).", "Our DFT code, r²SCAN single point (24 atoms, 160 k-points, spin-polarised, light settings): 8.3 min on 4 vCPUs (Intel Xeon 6975P-C).", "Our DFT code, r²SCAN single point, 2 runs (spin-polarised, light settings): 2.1 min (24 atoms, 160 k-points) and 80 min (48 atoms, 80 k-points) on 32 vCPUs.", "Our DFT code, r²SCAN single point, with its SCF unconverged (24 atoms, 160 k-points, spin-polarised, light settings): 9.3 min on 4 vCPUs (AMD EPYC).", "Our DFT code, r²SCAN single point, with its SCF unconverged (48 atoms, 80 k-points, spin-polarised, light settings): 25 min on 16 vCPUs (AMD EPYC).", "Our DFT code, r²SCAN relaxation, with its SCF unconverged, 2 runs (24 atoms, 160 k-points, spin-polarised): 49 min (3 steps) and 70 min (4 steps) on 4 vCPUs.", "Our DFT code, r²SCAN relaxation (24 atoms, 160 k-points, spin-polarised, 11 steps): 43 min on 32 vCPUs (AMD EPYC).", "Our DFT code, r²SCAN relaxation (24 atoms, 160 k-points, spin-polarised, 2 steps): 8.6 min on 16 vCPUs (AMD EPYC).", "Our DFT code, r²SCAN single point with band energies (24 atoms, 320 k-points, bands at 89 k-points, spin-polarised): 4 s on one H100 GPU.", "Together these used 90 vCPU-hours and 14 s of an H100."]}}